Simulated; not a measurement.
{"material": "amorphous Si₅₄Na₃₀Zr₁₆ oxide", "nominal_atomic_percent": {"Na": 11.76, "O": 60.78, "Si": 21.18, "Zr": 6.27}, "how_its_cells_were_made": "The learned potential PET-MAD-S 1.6 cooled 6 melts of about 101 atoms (starting temperature 3500 to 4200 K) at 76 to 92 K/ps, with its pressure corrected to DFT's, to 45% of their starting temperature, and then to 300 K in a few ps. VASP, in r²SCAN+rVV10 without spin, then relaxed each glass's atoms and volume at 0 K. Springs kept the hot anions from pairing. So fast a quench leaves more disorder than a real glass has, and the composition may really crystallise or unmix.", "cells": 6, "density": {"method": "The volume that VASP's r²SCAN+rVV10 gave after the learned potential's quench.", "known_error": "It was 4% from the measured density (root mean square) in 45 oxide glasses and dense films.", "g_per_cm3": 2.85}, "thermal_conductivity": {"method": "Calculated by the harmonic theory of Allen and Feldman, in r²SCAN+rVV10 without spin, by our plane-wave PAW DFT code. That relaxed each cell's atoms again at its volume, to 0.003 eV/Å, and found its force constants by perturbation theory, at 500 eV and Γ. They were interpolated to 4×4×4 wavevectors, with the long-ranged forces of the Born charges. A mode's diffusivity sums its couplings to the others by the heat flux, and we gave that sum's delta function a Gaussian's standard deviation of 1.2 meV, which is four spacings of the lower half of the modes. The modes have Bose–Einstein statistics, and the structure is frozen at every temperature. Anharmonicity, the long free paths of sound waves, any electrons' heat and a film's interfaces are left out.", "known_error": "It usually reads low, and it failed its check on films. For about 55 bulk oxide glasses at room temperature, it gave a median 0.8 of the measured value, and 0.65 to 1.1 for eight in ten. About a quarter of those were measured as diffusivities, which we multiplied by our own heat capacities. For 19 oxide and nitride films the median was 0.8 too, but that range was 0.5 to 1.6, and it predicted the changes between one laboratory's films no better than assuming none. In–Zn and In–Ga–Zn oxides read 0.45 to 0.75, and no oxide of Hf or Zr could be checked. Other temperatures are nearly unchecked, and the cold values can be much lower still, as Si₃N₄'s was at 100 K.", "numerical_tests": "In tests on three to fourteen oxide cells each, other k-points, a higher cutoff or HSE06 moved the value at 300 K by under 2%. Twice the atoms moved Al₂O₃'s by 2%, and SiO₂'s by −1 ± 8%. VASP's force constants, with our own sum, agreed within 3% in two cells.", "at_300_k_w_per_m_k": 0.698, "its_standard_error_over_the_cells": 0.02, "by_cell_at_300_k_w_per_m_k": {"1": 0.752, "2": 0.713, "3": 0.708, "4": 0.677, "5": 0.717, "6": 0.621}, "thermal_diffusivity_at_300_k_mm2_per_s": 0.353, "by_temperature_w_per_m_k": {"100 K": 0.394, "150 K": 0.519, "200 K": 0.6, "250 K": 0.656, "300 K": 0.698, "400 K": 0.755, "500 K": 0.792, "600 K": 0.815}}, "minimum_thermal_conductivity": {"method": "Cahill and Pohl's formula, for comparison, with the speeds of sound from Voigt's averages of VASP's r²SCAN+rVV10 elastic constants. For those a learned potential proposed how the ions follow a strain.", "known_error": "For about 75 oxides and nitrides, the value at 300 K was a median 1.0 times the measured one, and 0.7 to 1.6 for eight in ten. Such cells' Young's moduli average about a fifth under the measured ones, so the speeds are probably a tenth low.", "longitudinal_and_transverse_speeds_km_per_s": [4.99, 2.88], "at_300_k_w_per_m_k": 0.92, "at_high_temperature_w_per_m_k": 1.0}, "thermodynamics": {"method": "Our harmonic sums over the same r²SCAN+rVV10 modes of our DFT code, at constant volume.", "known_error": "They weren't checked against measurements. They leave out anharmonicity, expansion, the glass transition and the configurational entropy.", "heat_capacity_j_per_g_k": {"100 K": 0.291, "150 K": 0.43, "200 K": 0.539, "250 K": 0.625, "300 K": 0.694, "400 K": 0.795, "500 K": 0.861, "600 K": 0.904}, "vibrational_entropy_at_300_k_j_per_k_and_mole_of_atoms": 17.7, "zero_point_energy_mev_per_atom": 86.8}, "vibrations": {"method": "Our sums over the same harmonic r²SCAN+rVV10 modes and Allen–Feldman diffusivities of our DFT code, with the cells pooled. A participation ratio is 1 where all atoms share a mode's energy equally.", "known_error": "They weren't checked against measurements. In four cells of various glasses, VASP's wavenumbers agreed within about 5 cm⁻¹ (root mean square). So small a cell describes the lowest band poorly, and overstates a localised mode's participation ratio.", "columns": ["per cent of the modes", "their mean diffusivity in mm²/s", "per cent of the conductivity at 300 K", "their mean participation ratio at Γ", "per cent of the infrared intensity at Γ, by the Born charges of every cell"], "by_wavenumber_per_cm": {"0 to 100": [8.4, 0.647, 22.7, 0.3, 0.6], "100 to 200": [16.7, 0.476, 32.2, 0.34, 2.4], "200 to 300": [15.3, 0.349, 20.2, 0.39, 5.3], "300 to 400": [12.2, 0.243, 10.0, 0.38, 6.8], "400 to 500": [10.5, 0.23, 7.1, 0.38, 10.5], "500 to 600": [7.1, 0.177, 3.1, 0.27, 7.0], "600 to 700": [4.4, 0.108, 0.9, 0.19, 3.7], "700 to 800": [4.8, 0.117, 0.9, 0.18, 5.2], "800 to 900": [3.3, 0.059, 0.2, 0.09, 7.0], "900 to 1000": [7.1, 0.148, 1.0, 0.15, 26.5], "1000 to 1100": [6.9, 0.237, 1.2, 0.2, 18.5], "1100 to 1200": [3.2, 0.223, 0.4, 0.11, 6.3], "1200 to 1300": [0.1, 0.018, 0.0, 0.02, 0.1]}}, "dielectric_response": {"method": "Perturbation theory in r²SCAN+rVV10 by our DFT code, on a shifted 2×2×2 mesh, with the ions' part from the harmonic modes at Γ. One soft mode can dominate that part in a cell, so these are medians over every cell.", "known_error": "These weren't themselves checked against measurements. In 356 oxide cells both constants were a median 2% above those of a method in VASP, whose static constant erred by about 25% against measured oxides. That one was 1.6 to 1.8 times too high for five of nine films with much La or Zr, and only 0.4 to 0.6 of the four highest measured constants, those of Nb₂O₅, SrTa₂O₆, LaLuO₃ and a bismuth borate.", "electronic_dielectric_constant": 2.52, "static_dielectric_constant": 7.57, "mean_born_charges_e": {"Na": 1.1, "O": -1.77, "Si": 3.14, "Zr": 4.41}}, "run_times": ["r²SCAN+rVV10 relaxation, perturbation theory with a field and Allen–Feldman sums in our DFT code, 6 runs (99 to 102 atoms): 446 to 501 s each on 16 vCPUs (AMD EPYC)."]}